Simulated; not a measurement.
{"formula": "Ba14Cu2In4N7", "space_group": "P2/m", "property": "surface energy and work function", "of": {"face": "(0 1 0)", "terminations": ["2 Ba (out of Ba7CuN2), with 2 In at 0.28 Å beneath it as cut", "Ba5CuN2 (out of Ba7CuN2), with Ba9CuN6 at 2.00 Å, Ba7CuN2 at 4.03 Å, 2 In at 4.43 Å, Ba5CuIn4N4 at 6.03 Å, 2 In at 7.63 Å, Ba7CuN2 at 8.03 Å, Ba9CuN6 at 10.06 Å, Ba7CuN2 at 12.09 Å and 2 In at 12.49 Å beneath it as cut"]}, "method": {"name": "r²SCAN+rVV10 on a slab", "program": "dft", "known_error": "In our r²SCAN tests on four faces of Fe and Ni, work functions were 0.25 to 1.0 eV too low, and Fe's mean surface energy matched measurement; other magnets' are untested."}, "notes": ["The slab was started in the crystal's magnetic order, and no other was tried at the face.", "The surface stress is rough: in our test on one face of a metal, it went from 0.8 to 1.9 N/m with the mesh and the thickness.", "The moments are sizes, for each element's outermost atoms, however deep those lie. Each is within a sphere whose radius is about 0.4 of its atom's shortest bond, so a change in that bond at the face changes the value by that alone.", "The cut shares one plane's atoms unevenly between the two sides, and a face that ends in a whole plane can have very different values.", "The slab's two sides differ, so its energy and stress are their means, and any pair of numbers is in the order of the terminations.", "The slab is bare and stoichiometric. A learned potential (PET-OMat) chose its cut and starting positions, from which r²SCAN+rVV10 relaxed it, with its middle held. A reconstruction may have been missed, and no other thickness was tried.", "The remaining notes are on the crystal's structure and ground state.", "r²SCAN+rVV10 can give a metal moments that are too large, or that the real one lacks, and can choose the wrong order."], "caution": "Some of these results are doubtful; see the notes after them.", "values": {"mean_surface_energy_J_per_m2": 0.68, "work_function_eV": [2.49, 2.45], "mean_tensile_surface_stress_averaged_over_directions_N_per_m": 0.3, "outer_atoms_move_out_from_slab_middle_A": [{"Ba": -0.02}, {"Cu": -0.18, "N": -0.36, "Ba": {"least": -0.27, "greatest": -0.1}}], "moment_within_spheres_of_topmost_atoms_μB": [{"Ba": 0.0}, {"Ba": 0.01}], "their_moment_within_spheres_in_the_crystal_μB": [{"Ba": 0.02}, {"Ba": 0.0}]}, "structure": {"cell": {"a": 9.206, "b": 8.061, "c": 21.632, "beta": 102.27}, "sites": [["Ba", "1a", 0, 0, 0], ["Ba", "1b", 0, 0.5, 0], ["Ba", "2k", 0, 0.2494, 0.5], ["Ba", "2m", 0.1146, 0, 0.1981], ["Ba", "2m", 0.2463, 0, 0.4116], ["Ba", "2m", 0.3353, 0, 0.5922], ["Ba", "2m", 0.414, 0, 0.7882], ["Ba", "2n", 0.2494, 0.5, 0.4169], ["Ba", "2n", 0.3293, 0.5, 0.591], ["Ba", "4o", 0.0766, 0.2573, 0.6899], ["Ba", "4o", 0.2491, 0.2498, 0.8915], ["Ba", "4o", 0.3395, 0.2667, 0.0865], ["Cu", "1d", 0.5, 0, 0], ["Cu", "1e", 0.5, 0.5, 0], ["Cu", "2l", 0.5, 0.2423, 0.5], ["In", "2n", 0.1436, 0.5, 0.1967], ["In", "2n", 0.4337, 0.5, 0.7794], ["In", "4o", 0.3708, 0.3014, 0.2835], ["N", "2m", 0.0573, 0, 0.6171], ["N", "2m", 0.1482, 0, 0.8051], ["N", "2m", 0.4807, 0, 0.9128], ["N", "2n", 0.047, 0.5, 0.6021], ["N", "2n", 0.2947, 0.5, 0.9945], ["N", "4o", 0.3008, 0.2407, 0.5025]], "relaxed_in": "r²SCAN+rVV10", "starting_structure": "a measured one from the Crystallography Open Database", "slab": {"atoms": 108, "thickness_A": 16.1, "surface_cell": {"a": 9.21, "b": 21.63, "gamma": 102.3}}}, "ground_state": {"method": "r²SCAN+rVV10", "program": "dft", "energy_above_hull_meV_per_atom": 51, "magnetic_order": "antiferromagnetic"}, "notes_on_the_results": {"notes": ["Relaxing moves Ba atoms by up to 1.1 Å, so the values are of a face that has rearranged, and may no longer end as it was cut.", "The cut breaks 6.7 Ba–Ba (3.72 to 4.13 Å), 6.2 Ba–N (2.70 to 2.97 Å) and 3.1 Ba–In (3.61 to 3.82 Å) bonds per nm², for the two new faces together.", "Another cut of this face, which the learned potential puts about as low or lower, wasn't calculated to the end or failed a check.", "The remaining notes are on the crystal's structure and ground state.", "The ground state's bands, in r²SCAN+rVV10, touch or overlap only slightly, and that functional can close a real gap."]}, "run_times": {"this_property": ["The learned potential PET-OMat, first guess at the structure, which DFT may not use (108 atoms): 16 s on 4 vCPUs (AMD EPYC).", "The learned potential PET-OMat, screening and relaxations of candidate slabs, 6 runs: from 7 s (at most 96 atoms) to 5.1 min (at most 142 atoms, 3 faces) on 16 vCPUs (AMD EPYC), summing to 11 min.", "r²SCAN+rVV10 relaxation in a fixed cell, 7 runs (108 atoms, spin-polarised, cell with vacuum): from 12 min (12 k-points, 6 steps) to 79 min (8 k-points, 26 steps) on 32 vCPUs (AMD EPYC), summing to 3.7 h.", "r²SCAN+rVV10 single point, 7 runs (108 atoms, spin-polarised): from 8.3 min (96 k-points) to 48 min (24 k-points, cell with vacuum) on 32 vCPUs, summing to 3.4 h.", "r²SCAN+rVV10 single point (108 atoms, 18 k-points, spin-polarised, cell with vacuum): 22 min on 16 vCPUs (AMD EPYC).", "Together these used 235 vCPU-hours.", "These runs were for 5 cuts of its faces together."]}}